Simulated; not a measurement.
{"formula": "FeB", "space_group": "Pnma", "property": "relaxed structure and formation energy", "method": {"name": "r²SCAN", "program": "dft", "known_error": "On magnetic metals in our tests, it missed measured formation enthalpies by 0.08 eV per atom and volumes by 2% on average."}, "notes": ["A learned potential took the relaxation's first steps, and DFT finished it. No distortion of lower symmetry was looked for, except any that an order of spins or orbitals brings, so the crystal may be unstable against one.", "The hull is built from a list of measured and predicted phases of these elements, in the same method. Most of those were relaxed by a learned potential and then loosely by DFT, which in a few left the potential's cell as it was.", "In our tests the cohesive energies of 22 transition metals missed by 0.4 eV per atom on average, and a compound carries its elements' errors in proportion.", "The states at the Fermi level are averaged over about 0.1 eV.", "The formation energy is relative to ferromagnetic bcc Fe and α-rhombohedral B.", "A real form can lie above another if it is made at high pressure or temperature. DFT can also misrank two forms, as r²SCAN puts rutile above anatase, and hcp Co above bcc.", "r²SCAN puts the magnetic metals Cr, Fe and Co too low in energy beside many of their compounds, so one that has been made can seem unstable, most of all where that element is among its competing phases. In our tests, the formation energies of CoSb, Co₂P, Zr₂Co, HfCo₂, FeGe, FeSi and Cr₃Si lay about 0.1 to 0.2 eV per atom above measured ones, but those of Pt's alloys with Cr or Fe (CrPt₃, FePt, FePt₃ and Fe₃Pt) lay about as far below.", "r²SCAN can give a metal moments that are too large, or that the real one lacks, and can choose the wrong order."], "caution": "Some of these results are doubtful; see the notes after them.", "values": {"formation_energy_eV_per_atom": -0.246, "energy_above_hull_meV_per_atom": 20, "cohesive_energy_eV_per_atom": 5.67, "band_gap_eV": 0.0, "states_at_fermi_level_per_eV_per_atom": 0.42, "unenhanced_sommerfeld_coefficient_mJ_per_K2_per_mol_of_atoms": 0.99, "density_g_per_cm3": 6.81, "volume_Å3_per_atom": 8.13, "magnetic_order": "antiferromagnetic", "kind_of_order_is_decided_in_this_method": true, "net_moment_μB_per_formula_unit": 0.0, "dimensions_of_bonding": 3, "is_polar": false, "nearest_neighbours_Å": {"B–B": 1.78, "Fe–B": 2.14}, "neighbours": {"Fe": "7 B at 2.14 to 2.19 Å and 10 Fe at 2.61 to 2.94 Å", "B": "2 B at 1.78 Å (111° apart) and 7 Fe at 2.14 to 2.19 Å"}, "lowest_mixture_of_other_formulas": [{"formula": "Fe3B2", "space_group": "P4/mbm", "share_of_atoms": 0.735, "formation_energy_eV_per_atom": -0.254, "structure_is_from": "OQMD"}, {"formula": "Fe2B7", "space_group": "Pbam", "share_of_atoms": 0.265, "formation_energy_eV_per_atom": -0.103, "structure_is_from": "the Materials Project"}], "energy_above_that_mixture_meV_per_atom": -31}, "measured": ["Measured at 300 K: a = 5.502 Å, b = 2.948 Å and c = 4.060 Å (Bocarsly et al., Chemistry of Materials, 2019; COD 4003012). The relaxed volume is 1.2% smaller. In the measured cell, the relaxed fractional coordinates put every atom within 0.02 Å of its measured place.", "The measured enthalpy of formation is −0.369 eV per atom, at 298 K, taken here to be of the form with space group Pnma (quoted by Bialon et al., arXiv:1104.2136, 2011).", "The measured magnetic order is ferromagnetic, by magnetometry, on a polycrystal (Fries, thesis, 2017).", "The measured net moment is 1.1 μB per formula unit, from magnetic isotherms, on a polycrystal (Fries, thesis, 2017).", "The measured Curie temperature is 590 K, on an arc-melted and annealed sample (quoted by Bhaskar et al., arXiv:2411.19029, 2024).", "The measured magnetocrystalline anisotropy constant is 0.4 MJ/m³, an effective constant for the orthorhombic crystal, at room temperature (quoted by Snarski-Adamski and Werwiński, arXiv:2403.00138, 2024).", "The measured bulk modulus is 248 GPa, by x-ray diffraction under pressure, on a powder (Kumar et al., Journal of Physics and Chemistry of Solids, 2017).", "The measured hardness is 16.2 GPa, under a load that isn't given (quoted by Akopov, thesis, 2018).", "A measured enthalpy of formation is usually for about 298 K, and from the elements in their standard states. It includes zero-point motion and the heat that the compound and its elements take up from 0 K, which a calculated formation energy leaves out.", "A real order can be non-collinear, or repeat over a longer distance than any of the few arrangements that are calculated.", "A measured moment includes the orbital part, which a calculation without spin–orbit coupling leaves out.", "Measured: Sommerfeld coefficient 5.165 mJ/(K²·mol of atoms).", "Measured: band gap 0 eV (a metal, no gap).", "Measured: density 6.75 g/cm³.", "Measured: density 6.706 g/cm³ (X-ray).", "Measured: formation enthalpy -17 kcal/mol (298 K).", "Measured: formation enthalpy -72.8 kJ/mol, or -0.377 eV/atom (orthorhombic, 298 K).", "Measured: formation enthalpy -71.13 kJ/mol (298 K).", "Measured: saturation moment per atom 0.56 μB (extrapolated to 0 K).", "Measured: saturation moment per atom 0.56 μB (FeB type, bulk magnetic measurements).", "Measured: volume 8.23 Å³/atom (300 K, diffraction)."], "structure": {"cell": {"a": 5.488, "b": 2.926, "c": 4.05}, "sites": [["Fe", "4c", 0.1806, 0.25, 0.1207], ["B", "4c", 0.0357, 0.25, 0.6156]], "relaxed_in": "r²SCAN", "before_relaxation": {"source": "a measured one from the Crystallography Open Database", "space_group": "Pnma", "cell": {"a": 5.502, "b": 2.948, "c": 4.06}, "sites": [["Fe", "4c", 0.1771, 0.25, 0.1199], ["B", "4c", 0.0363, 0.25, 0.6141]]}}, "notes_on_the_results": {"notes": ["The crystal lies 20 meV per atom above another structure of this formula, one from the Materials Project in space group Cmcm. That structure has a formation energy of −0.265 eV per atom and 8.1 Å³ per atom, and is listed with 4 atoms in its primitive cell. On its own mesh of k-points, that structure's gap is zero in r²SCAN (a full calculation may find another magnetic order). The Materials Project or the COD lists a sample in that space group.", "The relaxed crystal is itself among the listed phases, one from the Materials Project, and the Materials Project or the COD lists a sample in its space group.", "In its magnetic order, a distortion strains the crystal by up to 0.3% and shifts atoms by up to 0.04 Å, which is averaged out in the structure that is given."]}, "run_times": {"relaxation_and_ground_state": ["r²SCAN single point, 13 runs (8 atoms): from 4 s (660 k-points, light settings) to 61 s (720 k-points, spin-polarised, light settings) on 4 vCPUs, summing to 4.4 min.", "r²SCAN single point, 17 runs (spin-polarised): from 11 s (8 atoms, 660 k-points, light settings) to 96 s (16 atoms, 648 k-points) on 16 vCPUs, summing to 7.0 min.", "r²SCAN relaxation, 3 runs (spin-polarised): from 40 s (8 atoms, 630 k-points, 10 steps) to 3.2 min (16 atoms, 280 k-points, 6 steps) on 16 vCPUs, summing to 6.7 min.", "r²SCAN single point with band energies (16 atoms, 648 k-points, bands at 449 k-points, spin-polarised): 1.9 min on 16 vCPUs (AMD EPYC).", "Together these used 4.4 vCPU-hours."]}}